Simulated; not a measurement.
{"formula": "Sr2FeGe2O7", "space_group": "P2_12_12", "property": "band gap", "method": {"name": "HSE06, without phonons or spin–orbit coupling", "program": "dft", "known_error": "In our tests on 44 magnetic insulators of 3d metals, HSE06 missed the measured gap, mostly an edge of absorption, by 0.7 eV on average, and was usually too wide."}, "notes": ["Coordinates of k are in the reciprocal axes of the conventional cell.", "The remaining notes are on the crystal's structure and ground state.", "r²SCAN+U can choose the wrong magnetic order, or give one to a crystal that really has none.", "With a U, an order of the d orbitals can distort a crystal far more than it really does."], "caution": "The crystal's structure or ground state is in some doubt; see the notes after the results.", "structure": {"cell": {"a": 8.206, "b": 8.336, "c": 5.297}, "sites": [["Sr", "4c", 0.1658, 0.3342, 0.0073], ["Fe", "2a", 0, 0, 0.5054], ["Ge", "4c", 0.1403, 0.6417, 0.5491], ["O", "2b", 0, 0.5, 0.683], ["O", "4c", 0.0764, 0.815, 0.709], ["O", "4c", 0.1369, 0.6376, 0.2239], ["O", "4c", 0.1803, 0.0867, 0.2942]], "relaxed_in": "r²SCAN+U (U = 2.5 eV on Fe)", "starting_structure": "a guess, made by putting other elements into a known structure and scaling its cell"}, "values": {"band_gap_eV": 2.02, "gap_type": "indirect", "valence_top_at": "zone-boundary point k = (0.5, 0, 0)", "conduction_bottom_at": "Γ", "least_direct_gap_eV": 2.05, "least_direct_gap_at": "Γ", "sizes_of_the_largest_moments_within_atomic_spheres_μB": {"Fe": 3.33}}, "ground_state": {"method": "r²SCAN+U", "program": "dft", "energy_above_hull_meV_per_atom": 0, "band_gap_eV": 1.44, "magnetic_order": "antiferromagnetic"}, "notes_on_the_results": {"notes": ["The remaining notes are on the crystal's structure and ground state.", "The crystal's relaxation began in space group P-42_1m with 24 atoms in the primitive cell, and didn't keep that symmetry.", "The lowest calculated mixture of competing phases rests on the fitted energy of Fe, with which that metal's compounds are usually off by 0.1 eV for each of its atoms, and seldom by over 0.3. Alloys and other metal-rich compounds of Fe are left out in r²SCAN+U, and one of them might lower the mixture."]}, "run_times": {"this_property": ["HSE06 single point with band energies (24 atoms, 36 k-points, bands at 6 k-points, spin-polarised): 2.5 min on 16 vCPUs (AMD EPYC)."]}}